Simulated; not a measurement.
{"formula": "CsBa2Zn2F9", "space_group": "R3m", "property": "spin–orbit splittings at the band edges", "method": {"name": "r²SCAN with spin–orbit coupling", "program": "dft", "known_error": "In our tests on 11 semiconductors with no atom heavier than tellurium, r²SCAN's split-off energies were typically 5% under the measured ones (in Carrier and Wei, arXiv:cond-mat/0403409), while its gaps are usually too narrow, and its spin splittings have had only one test against measurement (Sakano et al., arXiv:1205.3005)."}, "notes": ["The bands, and so the gap, were made self-consistent with spin–orbit coupling, with no atom moved.", "The remaining notes are on the crystal's structure and ground state.", "The gap of a halide in r²SCAN is typically 25 to 35% too narrow, by our tests."], "values": {"r²SCAN_gap_without_the_coupling_eV": 5.81, "r²SCAN_gap_with_the_coupling_eV": 5.8, "valence_top_at": "Γ", "conduction_bottom_at": "Γ", "valence_spin_splitting_meV": 0, "valence_spin_splitting_coefficient_α_eV_Å": "under 0.05", "conduction_spin_splitting_meV": 0, "conduction_spin_splitting_coefficient_α_eV_Å": "under 0.05"}, "structure": {"cell": {"a": 5.901, "c": 21.1}, "sites": [["Cs", "3a", 0, 0, 0], ["Ba", "3a", 0, 0, 0.2162], ["Ba", "3a", 0, 0, 0.4242], ["Zn", "3a", 0, 0, 0.6111], ["Zn", "3a", 0, 0, 0.8245], ["F", "9b", 0.1592, 0.8408, 0.5455], ["F", "9b", 0.1615, 0.8385, 0.32], ["F", "9b", 0.1689, 0.8311, 0.7804]], "relaxed_in": "r²SCAN", "starting_structure": "a calculated one from the Materials Project"}, "ground_state": {"method": "r²SCAN", "program": "dft", "energy_above_hull_meV_per_atom": 15, "magnetic_order": "none"}, "notes_on_the_results": {"notes": ["Without the coupling, neither edge is a threefold level that lies clear of the other bands, so no split-off energy is given.", "Spins at the valence edge: the band's two branches lie within 1 meV of each other. Near Γ they have no splitting that is linear in k, or one with a coefficient under 0.05 eV Å. The fit gives about 0.007, which is too small to be resolved here.", "Spins at the conduction edge: the band's two branches lie within 1 meV of each other. Near Γ they have no splitting that is linear in k, or one with a coefficient under 0.05 eV Å."]}, "run_times": {"this_property": ["r²SCAN+SOC single point with band energies (14 atoms, 50 k-points, with a search for the band edges over many further k-points): 27 s on 16 vCPUs (AMD EPYC)."]}}